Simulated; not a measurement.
{"formula": "Li2MoO3(TeO3)", "space_group": "P2_1/c", "property": "formation and cohesive energy", "units": {"formation energy": "eV per atom", "cohesive energy": "eV per atom"}, "notes": ["The measured volume is a single paper's, mostly at room temperature, and other papers' can differ from it by 1 or 2%.", "These energies are for 0 K, without zero-point motion, and without spin–orbit coupling unless their method names it.", "The starting structure is a measured one from the Crystallography Open Database, with 40 atoms in the primitive cell.", "The ground states with a U are in PBE+U (U = 4.38 eV on Mo).", "A method without structure_from relaxed the crystal itself. Its time sums all of its runs on this crystal, with any search of magnetic orders. A method with structure_from starts from that ground state, whose runs its time leaves out, and so does one with relaxed_again_from, which then relaxes the crystal by its own method. Runs on elements and free atoms, which many crystals share, are mostly left out too. Machines differ, so like runs' times can differ severalfold. K-points are counted before symmetry."], "calculated": {"the local density approximation": [{"method": "LDA", "program": "our DFT code", "notes": ["Its PAW files were made for PBE, and in tests two programs' LDA formation energies typically differed by 0.01 eV per atom, and by 0.02 in oxides."], "values": {"formation energy": -2.076}, "volume_above_measured_percent": -6.6, "vCPU_hours": 0.53, "longest_run": "Our DFT code, LDA single point (40 atoms, 20 k-points, spin-polarised): 63 s on 4 vCPUs (Intel Xeon)"}], "GGAs": [{"method": "BLYP", "program": "our DFT code", "values": {"formation energy": -1.902}, "volume_above_measured_percent": 9.5, "vCPU_hours": 0.7, "longest_run": "Our DFT code, BLYP relaxation (40 atoms, 20 k-points, 11 steps): 85 s on 16 vCPUs (Intel Xeon)"}, {"method": "PBE", "program": "VASP 6.6.1", "values": {"formation energy": -1.808}, "volume_above_measured_percent": 4.5}, {"method": "PBE", "program": "our DFT code", "values": {"formation energy": -1.801}, "volume_above_measured_percent": 4.6, "vCPU_hours": 0.76, "longest_run": "Our DFT code, PBE single point (40 atoms, 80 k-points): 50 s on 16 vCPUs (Intel Xeon)"}, {"method": "PBEsol", "program": "our DFT code", "values": {"formation energy": -1.848}, "volume_above_measured_percent": -1.3, "vCPU_hours": 0.63, "longest_run": "Our DFT code, PBEsol single point (40 atoms, 20 k-points, spin-polarised): 66 s on 4 vCPUs (Intel Xeon)"}, {"method": "PBEsol", "program": "VASP 6.6.1", "values": {"formation energy": -1.858}, "volume_above_measured_percent": -1.3}, {"method": "revPBE", "program": "our DFT code", "values": {"formation energy": -1.68}, "volume_above_measured_percent": 9.9, "vCPU_hours": 0.42, "longest_run": "Our DFT code, revPBE single point (40 atoms, 20 k-points, spin-polarised): 69 s on 4 vCPUs (Intel Xeon)"}, {"method": "RPBE", "program": "our DFT code", "values": {"formation energy": -1.677}, "volume_above_measured_percent": 11.3, "vCPU_hours": 0.61, "longest_run": "Our DFT code, RPBE single point (40 atoms, 20 k-points, spin-polarised): 69 s on 4 vCPUs (Intel Xeon)"}], "GGAs with dispersion forces": [{"method": "BEEF-vdW", "program": "VASP 6.6.1", "values": {"formation energy": -1.833}, "volume_above_measured_percent": 6.1}, {"method": "optB86b-vdW", "program": "VASP 6.6.1", "values": {"formation energy": -1.938}, "volume_above_measured_percent": -0.2}, {"method": "optB88-vdW", "program": "VASP 6.6.1", "values": {"formation energy": -2.01}, "volume_above_measured_percent": 0.8}, {"method": "PBE+D3", "program": "our DFT code", "values": {"formation energy": -1.839}, "volume_above_measured_percent": -0.7, "vCPU_hours": 1.1, "longest_run": "Our DFT code, PBE+D3 single point with band energies (40 atoms, 20 k-points, bands at 80 k-points): 76 s on 16 vCPUs (Intel Xeon)"}, {"method": "rev-vdW-DF2", "program": "VASP 6.6.1", "values": {"formation energy": -1.929}, "volume_above_measured_percent": 0.2}, {"method": "revPBE+D3", "program": "our DFT code", "values": {"formation energy": -1.755}, "volume_above_measured_percent": -1.2, "vCPU_hours": 0.4, "longest_run": "Our DFT code, revPBE+D3 single point (40 atoms, 20 k-points, spin-polarised): 44 s on 4 vCPUs (Intel Xeon)"}, {"method": "rVV10", "program": "VASP 6.6.1", "values": {"formation energy": -1.966}, "volume_above_measured_percent": 2.2}, {"method": "vdW-DF-cx", "program": "VASP 6.6.1", "values": {"formation energy": -1.877}, "volume_above_measured_percent": -0.5}, {"method": "vdW-DF2", "program": "VASP 6.6.1", "values": {"formation energy": -2.075}, "volume_above_measured_percent": 8.1}, {"method": "vdW-DF3-opt2", "program": "VASP 6.6.1", "values": {"formation energy": -1.96}, "volume_above_measured_percent": -0.8}], "meta-GGAs": [{"method": "LAK", "program": "VASP 6.6.1", "values": {"formation energy": -1.996}, "volume_above_measured_percent": 3.1}, {"method": "MS2", "program": "VASP 6.6.1", "values": {"formation energy": -1.852}, "volume_above_measured_percent": -0.9}, {"method": "r²SCAN", "program": "our DFT code", "values": {"formation energy": -1.932, "cohesive energy": 4.74}, "volume_above_measured_percent": 0.4, "vCPU_hours": 0.82, "longest_run": "Our DFT code, r²SCAN relaxation (40 atoms, 20 k-points, 8 steps): 40 s on 16 vCPUs (Intel Xeon)"}, {"method": "r²SCAN", "program": "VASP 6.6.1", "values": {"formation energy": -1.948, "cohesive energy": 4.73}, "volume_above_measured_percent": 0.4}, {"method": "r²SCAN+D3", "program": "our DFT code", "values": {"formation energy": -1.956}, "volume_above_measured_percent": -1.9, "vCPU_hours": 0.81, "longest_run": "Our DFT code, r²SCAN+D3 single point with band energies (40 atoms, 20 k-points, bands at 80 k-points): 68 s on 16 vCPUs (Intel Xeon)"}, {"method": "r²SCAN+D4", "program": "our DFT code", "values": {"formation energy": -1.966}, "volume_above_measured_percent": -1.2, "vCPU_hours": 0.75, "longest_run": "Our DFT code, r²SCAN+D4 single point with band energies (40 atoms, 20 k-points, bands at 80 k-points): 60 s on 16 vCPUs (Intel Xeon)"}, {"method": "r²SCAN+rVV10", "program": "our DFT code", "values": {"formation energy": -1.968, "cohesive energy": 4.85}, "volume_above_measured_percent": -1.9, "vCPU_hours": 0.83, "longest_run": "Our DFT code, r²SCAN+rVV10 single point (40 atoms, 80 k-points): 50 s on 16 vCPUs (Intel Xeon)"}, {"method": "SCAN", "program": "VASP 6.6.1", "values": {"formation energy": -1.961}, "volume_above_measured_percent": -0.6}, {"method": "r²SCAN+rVV10, corrected for spin–orbit coupling", "program": "our DFT code", "structure_from": "r²SCAN+rVV10", "spin_orbit_shift_from": {"formation energy": "r²SCAN+rVV10+SOC in our DFT code"}, "values": {"formation energy": -1.962}, "vCPU_hours": 0.29, "longest_run": "Our DFT code, r²SCAN+rVV10+SOC single point with band energies (40 atoms, 18 k-points, bands at 13 k-points): 66 s on 16 vCPUs (Intel Xeon)"}, {"method": "r²SCAN, corrected for spin–orbit coupling", "program": "our DFT code", "structure_from": "r²SCAN", "spin_orbit_shift_from": {"formation energy": "r²SCAN+SOC in our DFT code"}, "values": {"formation energy": -1.927}, "vCPU_hours": 0.15, "longest_run": "Our DFT code, r²SCAN+SOC single point with band energies (40 atoms, 12 k-points, bands at 13 k-points): 34 s on 16 vCPUs (Intel Xeon)"}], "functionals with a Hubbard U": [{"method": "PBE+U", "program": "our DFT code", "is_fitted_to_such_measurements": true, "notes": ["The reference energies of O₂, F₂, Cl₂ and each metal with a U, and most values of U, were fitted to measured formation enthalpies, which may have included this crystal's."], "values": {"formation energy": -1.95}, "volume_above_measured_percent": 4.5, "vCPU_hours": 0.55, "longest_run": "Our DFT code, PBE+U single point (40 atoms, 20 k-points, spin-polarised): 70 s on 4 vCPUs (Intel Xeon)"}], "hybrid functionals": [{"method": "B3LYP", "program": "our DFT code", "values": {"formation energy": -1.924}, "volume_above_measured_percent": 4.9, "vCPU_hours": 1.9, "longest_run": "Our DFT code, B3LYP relaxation (40 atoms, 6 k-points, 8 steps): 1.8 min on 16 vCPUs (Intel Xeon)"}, {"method": "HSE06", "program": "our DFT code", "values": {"formation energy": -1.787}, "volume_above_measured_percent": 0.8, "vCPU_hours": 1.8, "longest_run": "Our DFT code, HSE06 relaxation (40 atoms, 6 k-points, 9 steps): 84 s on 16 vCPUs (Intel Xeon)"}, {"method": "HSE06", "program": "VASP 6.6.1", "values": {"formation energy": -1.8}, "volume_above_measured_percent": 0.6}, {"method": "HSE06+D3", "program": "our DFT code", "values": {"formation energy": -1.81}, "volume_above_measured_percent": -4.5, "vCPU_hours": 1.9, "longest_run": "Our DFT code, HSE06+D3 relaxation (40 atoms, 6 k-points, 10 steps): 98 s on 16 vCPUs (Intel Xeon)"}, {"method": "HSEsol", "program": "our DFT code", "values": {"formation energy": -1.84}, "volume_above_measured_percent": -3.0, "vCPU_hours": 4.5, "longest_run": "Our DFT code, HSEsol relaxation (40 atoms, 6 k-points, 8 steps): 11 min on 16 vCPUs (Intel Xeon)"}, {"method": "PBE0", "program": "our DFT code", "values": {"formation energy": -1.797}, "volume_above_measured_percent": 0.8, "vCPU_hours": 1.5, "longest_run": "Our DFT code, PBE0 single point with band energies (40 atoms, 12 k-points, bands at 1 k-point): 91 s on 16 vCPUs (Intel Xeon)"}, {"method": "r²SCAN0", "program": "our DFT code", "values": {"formation energy": -1.884}, "volume_above_measured_percent": -1.5, "vCPU_hours": 1.9, "longest_run": "Our DFT code, r²SCAN0 relaxation (40 atoms, 6 k-points, 10 steps): 93 s on 16 vCPUs (AMD EPYC)"}, {"method": "r²SCANh", "program": "our DFT code", "values": {"formation energy": -1.912}, "volume_above_measured_percent": -0.3, "vCPU_hours": 1.9, "longest_run": "Our DFT code, r²SCANh relaxation (40 atoms, 6 k-points, 6 steps): 2.7 min on 16 vCPUs (Intel Xeon)"}, {"method": "HSE06, corrected for spin–orbit coupling", "program": "our DFT code", "structure_from": "HSE06", "spin_orbit_shift_from": {"formation energy": "r²SCAN+SOC in our DFT code"}, "values": {"formation energy": -1.781}, "vCPU_hours": 1.3, "longest_run": "Our DFT code, HSE06+SOC single point with band energies (40 atoms, 8 k-points, bands at 1 k-point): 2.3 min on 32 vCPUs (AMD EPYC)"}]}, "without_a_value": [{"methods": ["AM05 in VASP"], "why": "It ran, and gave no value of this that we count. Its report says: Elemental O couldn't be calculated in AM05, so there is no formation energy."}, {"methods": ["r²SCAN in ABINIT"]}, {"methods": ["revTPSS in VASP"], "why": "Our set-up doesn't run it."}, {"methods": ["r²SCAN-L in VASP"], "why": "Our set-up doesn't run it."}, {"methods": ["OFR2 in VASP"], "why": "Our set-up doesn't run it."}]}